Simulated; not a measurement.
{"formula": "Fe2Se3S", "space_group": "Pm", "property": "large polarons", "method": {"name": "r²SCAN, by Fröhlich's model and Feynman's solution of it, from the band masses, the Born charges and the vibrations at Γ", "program": "dft", "known_error": "In our tests on six simple semiconductors and halides, the electrons' coupling lay within 20% of the value that follows from measurements in five (listed by Devreese, arXiv:cond-mat/0004497) and was half of it in CuCl (whose measured phonon we took from memory), and holes, edges of d or f bands and compounds of Pb, Bi or Po weren't tested."}, "notes": ["Spin–orbit coupling is left out. Where an edge is made of the levels of Se, other than s levels, it can change that carrier's mass severalfold, and the other values change with the mass.", "Masses are in electron masses, at the polar phonons' energy from each band edge, and α is the Fröhlich coupling. The model leaves out short-range forces, which can trap a carrier whatever its α.", "Here k is in the reciprocal vectors of the cell that is given."], "caution": "Some of these results are doubtful; see the notes after them.", "values": {"electron_frohlich_coupling": 0.317, "electron_polaron_binding_meV": 13, "electron_polaron_mass_m_e": 2.0, "hole_frohlich_coupling": 0.194, "hole_polaron_binding_meV": 8.2, "hole_polaron_mass_m_e": 0.79, "mean_longitudinal_polar_phonon_meV": 42}, "structure": {"cell": {"a": 4.704, "b": 3.534, "c": 5.674, "beta": 91.01}, "sites": [["Fe", "1a", 0, 0, 0], ["Fe", "1b", 0.4848, 0.5, 0.4875], ["Se", "1a", 0.2013, 0, 0.6242], ["Se", "1a", 0.7759, 0, 0.3632], ["Se", "1b", 0.6998, 0.5, 0.869], ["S", "1b", 0.2789, 0.5, 0.1254]], "relaxed_in": "r²SCAN", "starting_structure": "a calculated one from the Open Quantum Materials Database"}, "ground_state": {"method": "r²SCAN", "program": "dft", "energy_above_hull_meV_per_atom": 38, "magnetic_order": "none"}, "notes_on_the_results": {"notes": ["ε∞ is 17.78 and ε₀ is 22.7, and 1/ε∞ − 1/ε₀, as a mean over directions, is 0.0121. The longitudinal polar modes that screen most lie between 33 and 48 meV.", "Electrons, at the zone-boundary point k = (0, 0.5, 0.5): the conductivity mass is 1.9, and α uses ⟨√m⟩² = 2.2. Summed over the polar modes, α is 0.32, and with a mean phonon of 42 meV the length √(ħ/2mω) is 6.4 Å. The polaron is bound by 13.4 meV, and its mass is 2.0. With the band's anisotropy, the coupling is taken to add to the polaron's mass as α = 0.39 would in a round band. By direction and band, the masses run from about 0.94 to 5.2 or more, so one mass stands for them only roughly. Another valley at the zone-boundary point k = (0, 0, 0.5), 0.10 eV further from the gap, is left out.", "Holes, at a point near k = (0.38, 0, −0.05): the conductivity mass is 0.76, and α uses ⟨√m⟩² = 0.79. Summed over the polar modes, α is 0.19, and with a mean phonon of 42 meV the length √(ħ/2mω) is 10.7 Å. The polaron is bound by 8.2 meV, and its mass is 0.79.", "With so narrow a calculated gap, ε∞ and a light band's mass can be far off, and the polarons' values with them.", "The remaining notes are on the crystal's structure and ground state.", "At its size, the gap in r²SCAN is typically 20 to 40% too narrow, by our tests, and can be under half the real one."]}, "run_times": {"this_property": ["r²SCAN DFPT Γ-point phonons, permittivity and Born charges with their ground state (6 atoms, 240 k-points, further k-points of its own for the field's response): 32 s on 16 vCPUs (AMD EPYC).", "r²SCAN single point with band energies, 6 runs (6 atoms, 240 k-points): from 9 s (bands at 5 k-points) to 20 s (bands at 197 k-points) on 4 vCPUs (AMD EPYC), summing to 78 s.", "Together these used 14 vCPU-minutes."]}}